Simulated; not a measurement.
{"formula": "ZrB12", "space_group": "Fm-3m", "property": "relaxed structure and ground state", "method": {"name": "LDA", "program": "dft", "in_general": "The crystal is relaxed with density functional theory in a plane-wave PAW code, using LDA, the local density approximation, with spin. DFT starts from a learned potential's guess (PET-MAD or PET-OMat) where that lies near the starting structure, and from the starting structure too where the guess goes far. A few collinear magnetic orders are tried wherever a moment survives, and the relaxation keeps the starting symmetry unless such an order lowers it. All this is at 0 K, for perfectly ordered crystals, without zero-point energy, spin–orbit coupling, a Hubbard U or long-range dispersion forces.", "caveats": ["Its PAW files were made for PBE, and in tests two programs' LDA formation energies typically differed by 0.01 eV per atom, and by 0.02 in oxides."]}, "structure": {"cell": {"a": 7.309}, "sites": [["Zr", "4a", 0, 0, 0], ["B", "48i", 0.5, 0.1694, 0.1694]], "relaxed_in": "LDA", "starting_structure": "a measured one from the Crystallography Open Database", "before_relaxation": {"space_group": "Fm-3m", "cell": {"a": 7.408}, "sites": [["Zr", "4a", 0, 0, 0], ["B", "48i", 0.5, 0.1698, 0.1698]]}}, "values": {"volume_Å3_per_atom": 7.51, "density_g_per_cm3": 3.76, "formation_energy_eV_per_atom": -0.229, "band_gap_eV": 0.0, "magnetic_order": "none"}, "measured": ["Measured at 293 K: a = 7.408 Å (Zeitschrift für Kristallographie - New Crystal Structures 217, 301, 2002; COD 8100741). The relaxed volume is 4.0% smaller. In the measured cell, the relaxed fractional coordinates put every atom within 0.01 Å of its measured place."], "notes_on_the_results": {"notes": ["Relaxed ZrB₁₂: space group Fm-3m, 13 atoms in the primitive cell, 7.51 Å³ per atom, 3.76 g/cm³", "Neighbours: Zr has 24 B at 2.71 Å. B has 5 B (1 at 1.67 and 4 at 1.75 Å) and 2 Zr at 2.71 Å.", "Formation energy: −0.229 eV per atom, from ω-Zr (space group P6/mmm; LDA puts this form 15 meV per atom lower than hcp Zr) and α-rhombohedral B (space group R-3m).", "Magnetism: no moments survive from a start with parallel spins.", "Band gap (LDA): none, so it is a metal. The density of states at the Fermi level, averaged over about 0.1 eV, is 0.10 per eV per atom."]}, "run_times": {"this_calculation": ["LDA single point, 4 runs (13 atoms): from 3 s (7×7×7 k-mesh, spin-polarised, light settings) to 5 s (1,024 k-points) on 4 vCPUs (AMD EPYC), summing to 16 s.", "LDA relaxation (13 atoms, 7×7×7 k-mesh, 6 steps): 6 s on 4 vCPUs (AMD EPYC).", "LDA single point with band energies (13 atoms, 8×8×8 k-mesh, bands at 96 k-points): 8 s on 4 vCPUs (AMD EPYC).", "Together these used 2.0 vCPU-minutes."]}}